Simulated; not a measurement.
{"formula": "C14H20BClFeOSn", "space_group": "P-1", "property": "effective masses", "method": {"name": "r²SCAN+rVV10 without spin–orbit coupling or phonons, as the bare bands' conductivity masses, averaged over each edge's carriers at 300 K", "program": "The DFT code and BoltzTraP2 26.3.1"}, "notes": ["A carrier's mass is the harmonic mean over directions.", "The distance to the next band is the least at one k-point, among the states within 0.1 eV of the edge.", "A density-of-states mass gives the effective density of states at 300 K, and can lie under the conductivity mass where a band isn't parabolic.", "Spin–orbit coupling on its heavy atoms can change the masses markedly.", "Values are capped at 50 mₑ. A heavier mass is only rough, and the interpolation's noise can make it far too light.", "Coordinates of k are in the reciprocal axes of the conventional cell.", "The remaining notes are on the crystal's structure and ground state.", "In a crystal of molecules, the gap in r²SCAN+rVV10 was typically 35 to 45% narrower than by G₀W₀ in our tests."], "caution": "Some of these results are doubtful; see the notes after them.", "structure": {"cell": {"a": 6.813, "b": 7.466, "c": 15.124, "alpha": 86.93, "beta": 83.16, "gamma": 79.94}, "sites": [["Fe", "2i", 0.0036, 0.2307, 0.1365], ["Sn", "2i", 0.1459, 0.3521, 0.3464], ["H", "2i", 0.0024, 0.8371, 0.513], ["H", "2i", 0.0689, 0.9201, 0.612], ["H", "2i", 0.0552, 0.5928, 0.1408], ["H", "2i", 0.078, 0.0853, 0.9337], ["H", "2i", 0.1098, 0.0601, 0.7552], ["H", "2i", 0.1679, 0.4158, 0.9871], ["H", "2i", 0.2041, 0.7125, 0.566], ["H", "2i", 0.2357, 0.7585, 1.0032], ["H", "2i", 0.2875, 0.7164, 0.715], ["H", "2i", 0.2921, 0.7991, 0.3879], ["H", "2i", 0.3236, 0.4607, 0.4791], ["H", "2i", 0.3445, 0.0746, 0.0271], ["H", "2i", 0.338, 0.7039, 0.2226], ["H", "2i", 0.3662, 0.5327, 0.8677], ["H", "2i", 0.3562, 0.9722, 0.4494], ["H", "2i", 0.4146, 0.2602, 0.7759], ["H", "2i", 0.478, 0.4877, 0.377], ["H", "2i", 0.4678, 0.7864, 0.125], ["H", "2i", 0.4791, 0.2682, 0.4292], ["H", "2i", 0.4547, 0.1599, 0.6236], ["B", "2i", 0.3611, 0.9932, 0.2282], ["C", "2i", 0.0578, 0.7987, 0.5772], ["C", "2i", 0.1357, 0.4549, 0.1343], ["C", "2i", 0.1445, 0.9663, 0.8964], ["C", "2i", 0.162, 0.9526, 0.8019], ["C", "2i", 0.1937, 0.3328, 0.2062], ["C", "2i", 0.1952, 0.3606, 0.0529], ["C", "2i", 0.2275, 0.7935, 0.9333], ["C", "2i", 0.2555, 0.7713, 0.7808], ["C", "2i", 0.288, 0.1801, 0.0744], ["C", "2i", 0.2899, 0.1606, 0.1691], ["C", "2i", 0.2957, 0.6733, 0.8618], ["C", "2i", 0.3864, 0.3992, 0.416], ["C", "2i", 0.3874, 0.9027, 0.3864], ["C", "2i", 0.4437, 0.7951, 0.1974], ["O", "2i", 0.3412, 0.0364, 0.3171], ["Cl", "2i", 0.0628, 0.3415, 0.6453]], "relaxed_in": "r²SCAN+rVV10", "starting_structure": "a measured one from the Crystallography Open Database"}, "values": {"electron_mass_mₑ": 4.1, "electron_masses_by_direction_mₑ": {"along a": 1.5, "at 2° from the normal to the ac plane": 15, "normal to the ab plane": "over 50"}, "electron_density_of_states_mass_mₑ": 7.3, "effective_density_of_conduction_states_at_300_K_per_cm3": 5e+20, "conduction_bottom_at": "zone-boundary point k = (0.5, 0.5, 0.5)", "distance_to_the_next_conduction_band_eV": 0.0, "hole_mass_mₑ": "over 50", "hole_masses_by_direction_mₑ": {"at 9° from a": "over 50", "at 12° from the normal to the ac plane": "over 50", "at 10° from the normal to the ab plane": "over 50"}, "hole_density_of_states_mass_mₑ": 30, "effective_density_of_valence_states_at_300_K_per_cm3": 4.1e+21, "valence_top_at": "near k = (−0.1, 0.17, 0.25)", "distance_to_the_next_valence_band_eV": 0.0}, "ground_state": {"method": "r²SCAN+rVV10", "program": "dft", "energy_above_hull_meV_per_atom": 173, "magnetic_order": "none"}, "notes_on_the_results": {"notes": ["Electrons, whose edge lies at the zone-boundary point k = (0.5, 0.5, 0.5): 1.49 mₑ along a, 15.1 at 2° from the normal to the ac plane and 1500 normal to the ab plane, with a harmonic mean of 4.05. Their density-of-states mass, with all bands and valleys, is 7.31 mₑ. Two bands meet at the edge, to within 5 meV.", "Holes, whose edge lies at a point near k = (−0.1, 0.17, 0.25): 140 mₑ at 9° from a, 260 at 12° from the normal to the ac plane and 1200 at 10° from the normal to the ab plane, with a harmonic mean of 260. Their density-of-states mass, with all bands and valleys, is 29.7 mₑ. At the edge's own wavevector, the next band lies 0.01 eV lower. Among the states within 0.1 eV of the edge, that vertical distance falls to zero.", "HSE06 puts the conduction bottom at zone-boundary point k = (0.5, 0.5, 0), so the electrons' masses may differ from these.", "HSE06 puts the valence top at zone-boundary point k = (0, 0, 0.5), so the holes' masses may differ from these."], "on_the_method": {"known_error": "We have no test on crystals of molecules or on bands as narrow as its electrons' and holes', whose masses depend strongly on the functional, and whose real carriers often hop as small polarons."}}, "run_times": {"this_property": ["r²SCAN+rVV10 single point with band energies, 6 runs (78 atoms, 18 k-points): from 12 s (bands at 2 k-points) to 2.5 min (bands at 320 k-points) on 16 vCPUs, summing to 7.5 min.", "BoltzTraP2, band interpolation and Boltzmann transport (78 atoms, 10 bands, 485 irreducible k-points): 4 s on 4 vCPUs (Intel Xeon).", "Together these used 2.0 vCPU-hours."]}}